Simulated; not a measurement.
{"formula": "Pd5Pt6In", "space_group": "Immm", "property": "plasma frequency and Fermi velocity", "method": {"name": "r²SCAN", "program": "The DFT code and BoltzTraP2 26.3.1", "known_error": "In our tests on 28 metals, its plasma frequencies missed the measured ones by 13% in the median and were mostly too high, most of all in the magnets Fe and FeSn, at 1.7 and 2.6 times the measured."}, "notes": ["The sums over the Fermi surface are at 300 K, without spin–orbit coupling. The plasma frequency is Drude's, unscreened. All electrons are taken to have one mean free path λ, which isn't calculated. Correlations that make electrons heavier are left out."], "caution": "Some of these results are doubtful; see the notes after them.", "structure": {"cell": {"a": 3.92, "b": 8.009, "c": 11.776}, "sites": [["Pd", "2a", 0, 0, 0], ["Pd", "4i", 0, 0, 0.3353], ["Pd", "4j", 0.5, 0, 0.1673], ["Pt", "4h", 0, 0.2554, 0.5], ["Pt", "8l", 0, 0.2473, 0.1678], ["In", "2d", 0.5, 0, 0.5]], "relaxed_in": "r²SCAN", "starting_structure": "a calculated one from the Alexandria database"}, "values": {"plasma_frequency_eV": 4.54, "rms_fermi_velocity_1e5_m_per_s": 3.02, "resistivity_times_mean_free_path_1e-16_ohm_m2": 8.73, "lowest_plasma_frequency_eV": 4.33, "highest_plasma_frequency_eV": 4.92, "resistivity_times_mean_free_path_along_best_axis_1e-16_ohm_m2": 7.7, "resistivity_times_mean_free_path_along_worst_axis_1e-16_ohm_m2": 9.43}, "ground_state": {"method": "r²SCAN", "program": "dft", "energy_above_hull_meV_per_atom": 15, "magnetic_order": "none"}, "notes_on_the_results": {"notes": ["The plasma frequency is 4.92 eV along a, 4.34 along c and 4.33 along b, with a root mean square of 4.54. On their own k-mesh, these sums have 1.34 states per eV and atom at the Fermi level.", "The resistivity times λ is 7.70 × 10⁻¹⁶ Ω m² along a, 9.27 along b and 9.43 along c, with a harmonic mean of 8.73.", "These figures aren't quite converged: between the two densest k-meshes that were used, the lowest, the middle and the highest plasma frequency differ by 0.06, 0.16 and 0.20 eV, and their root mean square by 3%.", "A check of the slopes at some points suggests that the interpolation makes the plasma frequency about 3% too low."]}, "run_times": {"this_property": ["r²SCAN single point with band energies, 27 runs (12 atoms, 288 k-points): from 11 s (bands at 76 k-points) to 51 s (bands at 819 k-points) on 16 vCPUs (AMD EPYC), summing to 16 min.", "BoltzTraP2, band interpolation and Boltzmann transport, 4 runs (12 atoms, 11 bands): from 8 s (188 irreducible k-points) to 15 s (1,258 irreducible k-points) on 4 vCPUs (AMD EPYC), summing to 41 s.", "BoltzTraP2, band interpolation and Boltzmann transport, 2 runs (12 atoms, 11 bands): 50 s (3,449 irreducible k-points) and 5.5 min (9,837 irreducible k-points) on 32 vCPUs.", "Together these used 7.7 vCPU-hours."]}}